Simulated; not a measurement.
{"formula": "Tl6ReCl12", "space_group": "R-3", "property": "orbital make-up of the electronic states", "method": {"name": "r²SCAN+rVV10, with Löwdin's projections of the states", "program": "our DFT code", "known_error": "In our tests on 61 crystals, our DFT code and VASP agreed within 0.05 eV on a centre and 1 point on a share nine times in ten, but another choice of orbitals often changes a share by 10 to 60% of itself, and typically moves a centre by 0.1 eV, or by 0.3 for an early metal's d and 0.7 for a metal's p."}, "notes": ["Our DFT code projects the states on free atoms' orbitals, made orthogonal by Löwdin's method, and our own script averages over energy, so counts and shares are approximate.", "A shell's centre is the mean energy of the middle 80% of its filled states, over all its element's atoms, and its marks are the means around their 10% and 90% points. Its count includes its share of the bonds, so a formally empty shell has one too.", "Energies are from the Fermi level, and states are counted down to −12 eV, or −17 for Tl 6s, Tl 6p and Cl 3p. A shell may have gaps between its marks, so its centre is a mean and needn't be a level. Weight in a distant band can pull a mark far out, and the centre too.", "Densities of states are of both spins, and are converged to about 5%, except beside narrow peaks and in dips. Those at the Fermi level are averaged over about 0.1 eV, so beside a steep edge they take in its tail.", "The rest of the states lies in shells that aren't named, such as most elements' outer s, or in no orbital, as between the atoms. Most metals' empty p shells aren't projected on, so their neighbours' counts and shares take in part of that weight.", "These states are calculated without spin–orbit coupling, which would split Re 5d and Tl 6p.", "The remaining notes are on the crystal's structure and ground state.", "Without a U, r²SCAN+rVV10 can turn an insulating oxide or halide with moments into a metal.", "The magnetic orders were compared without spin–orbit coupling, which is strong on Re, and can change which is lowest.", "r²SCAN+rVV10 can give a metal moments that are too large, or that the real one lacks, and can choose the wrong order."], "structure": {"cell": {"a": 12.755, "c": 11.794}, "sites": [["Tl", "18f", 0.0482, 0.2746, 0.6206], ["Re", "3a", 0, 0, 0], ["Cl", "18f", 0.0364, 0.2033, 0.377], ["Cl", "18f", 0.068, 0.1722, 0.8876]], "relaxed_in": "r²SCAN+rVV10", "starting_structure": "a calculated one from the Alexandria database"}, "values": {"filled_shells": {"Tl 6s": {"electrons_per_atom": 1.8, "centre_eV": -3.43, "lower_mark_eV": -5.4, "upper_mark_eV": -0.3}, "Tl 6p": {"electrons_per_atom": 0.9, "centre_eV": null, "lower_mark_eV": null, "upper_mark_eV": -1.3}, "Re 5d": {"electrons_per_atom": 4.9, "centre_eV": -3.8, "lower_mark_eV": -5.6, "upper_mark_eV": -0.5}, "Cl 3p": {"electrons_per_atom": 5.3, "centre_eV": -2.67, "lower_mark_eV": -5.0, "upper_mark_eV": -1.0}}, "states_at_the_fermi_level_per_eV_per_atom": 0.44, "mean_states_per_eV_per_atom_in_ranges_from_the_fermi_level": {"−1.5 to 0 eV": 0.55, "−0.3 to 0 eV": 0.53, "0 to 0.3 eV": 0.35, "0 to 1.5 eV": 0.18}, "shares_at_the_fermi_level_percent": {"Cl 3p": 53, "Tl 6s": 26, "Re 5d": 18, "Tl 6p": 2, "the rest": 1}, "states_at_the_fermi_level_per_eV_per_atom_of_its_element": {"Tl 6s": 0.36, "Tl 6p": 0.031, "Re 5d": 1.48, "Cl 3p": 0.37}}, "ground_state": {"method": "r²SCAN+rVV10", "program": "our DFT code", "energy_above_hull_meV_per_atom": 134, "magnetic_order": "ferromagnetic"}, "notes_on_the_results": {"notes": ["Part of Tl 6p lies far down, among the s bands, which pull its lower mark down to −14.8 eV, and can pull its centre too, which comes out at −5.24 eV, so neither is given as a value.", "Within 1.5 eV of the Fermi level the density of states, per eV and atom and averaged over about 0.1 eV, is highest (1.04) at the lower end of that range. Unaveraged, it is under 0.002, as in a gap or a very light band, from about +0.28 to +1.08 eV.", "The remaining notes are on the crystal's structure and ground state.", "The ground state's Fermi level lies about 0.2 eV below a gap of about 0.9 eV, with 2 holes between them for every 19 atoms."]}, "run_times": {"this_property": ["Our DFT code, r²SCAN+rVV10 single point with density of states (19 atoms, 5×5×5 k-mesh, 8×8×8 k-mesh for the density of states, spin-polarised): 1.9 min on 16 vCPUs (Intel Xeon)."]}}